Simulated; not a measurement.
{"material": "amorphous As₁₈Se₆₃Te₁₉", "family": "infrared chalcogenide glasses", "design": {"base": "Se", "second": "Te", "second_percent": 19, "third": "As", "third_percent": 18, "fourth": null, "fourth_percent": 0}, "nominal_atomic_percent": {"As": 18.0, "Se": 63.0, "Te": 19.0}, "method": "One cell of this glass. A learned potential (a NEP) made a melt of about 100 atoms at 1400 K. The DFT code then cooled it on r²SCAN+rVV10's own forces, from 1200 to 300 K at 14 K/ps under 0.3 GPa, at Γ, with large-core PAW datasets, a cutoff of 300 eV, a smearing of 0.15 eV, steps of 10 fs and a loose convergence of the electrons. It then relaxed the atoms and the volume at 0 K, with its usual datasets. One cell's values scatter about the glass's. The load was chosen to bring six trial glasses near their measured densities when a learned potential cooled them. So fast a quench leaves more disorder than a real glass has, and the composition may really crystallise or unmix. The DFT code calculated the cells in r²SCAN+rVV10 at Γ, without spin. A cell counts as relaxed if no force is over 0.15 eV/Å. A learned potential proposes how the ions follow a strain or a field, and directions in which it slides are pinned. That can leave one cell's modulus a fifth too high. The moduli are Voigt's averages, an upper bound. Neighbours are counted within 0.4 Å of the sum of their covalent radii but not across four-membered rings, and their means are over the atoms. The mean bond length averages each kind of bond's median. The formation energy is from the elements' crystals, in the same build and at the same cutoff but on their own k-meshes, with no correction. The electrons' responses are plain r²SCAN's. ε∞ and the Born charges are by perturbation theory, on a shifted 2×2×2 mesh. The spectrum is the DFT code's, of independent electrons on a 2×2×2 mesh, with the empty bands raised by HSE06's shift. Tauc's line is fitted where α is 100,000 to 400,000 per cm. The index is at 1550 nm, from that spectrum alone. The index leaves out the defects' absorption, below the Tauc gap or under 0.25 eV in r²SCAN. From that cut up to the foot of the range of Tauc's fit, or to 0.2 eV above the cut if that is higher, ε₂ is capped by a curve of Tauc's form, (1 − cut/E)², which is scaled to meet the spectrum there, so that ε₂ falls to zero with no step. That shape is a choice. The cut, and the share of ε₂ that the cap keeps, are the whole glass's. A nearly gapless cell's index can be a fifth from the others'.", "check_against_measurements": "None of these values has been checked against measurements.", "atoms_in_the_cell": {"As": 18, "Se": 63, "Te": 19}, "density_g_per_cm3": 4.642, "youngs_modulus_gpa": null, "mean_coordination": 2.18, "mean_bond_length_angstrom": 2.465, "formation_energy_ev_per_atom": 0.029, "static_dielectric_constant": 10.931, "refractive_index": 2.91, "tauc_gap_ev": null, "bulk_modulus_gpa": null, "shear_modulus_gpa": null, "electronic_dielectric_constant": 8.599, "hse06_gap_between_levels_at_gamma_ev": 1.696, "failures": [], "structure_relaxed_by_dft": {"cubic_cell_side_angstrom": 14.627, "positions_angstrom": {"As": [[4.73, 10.899, 10.277], [14.065, 9.011, 13.119], [7.254, 4.035, 0.555], [3.891, 3.356, 7.75], [4.154, 1.72, 3.529], [8.779, 0.262, 6.1], [8.383, 11.775, 9.832], [10.598, 8.667, 6.985], [12.922, 12.434, 12.31], [1.364, 2.071, 6.006], [8.505, 4.868, 7.298], [13.684, 11.544, 5.727], [11.499, 12.271, 6.703], [3.155, 13.425, 11.763], [4.529, 11.577, 1.403], [0.042, 8.136, 2.046], [9.264, 12.124, 12.163], [12.979, 4.31, 13.271]], "Se": [[5.693, 5.776, 14.612], [1.169, 5.762, 10.957], [10.304, 5.135, 5.697], [1.252, 6.112, 2.801], [1.049, 13.726, 10.588], [12.69, 3.283, 11.119], [1.347, 10.091, 1.349], [13.088, 7.599, 11.404], [5.901, 0.317, 8.456], [3.76, 10.616, 4.861], [9.784, 5.826, 9.152], [9.621, 14.472, 8.309], [7.358, 6.994, 6.765], [2.397, 8.706, 5.004], [12.15, 8.74, 5.105], [6.3, 12.639, 10.802], [11.477, 7.026, 1.845], [6.9, 11.472, 1.872], [4.401, 5.537, 1.967], [14.289, 14.416, 12.366], [5.989, 9.927, 5.15], [12.196, 4.842, 2.607], [2.146, 2.235, 12.474], [10.104, 11.453, 4.92], [5.87, 2.138, 6.964], [2.189, 8.077, 7.279], [5.75, 6.237, 3.748], [2.547, 0.342, 4.653], [7.71, 0.658, 0.414], [6.673, 4.143, 4.419], [7.454, 5.889, 11.961], [6.082, 9.673, 8.683], [0.41, 7.257, 14.461], [8.057, 2.165, 10.732], [11.509, 10.429, 8.333], [10.554, 10.11, 12.332], [0.491, 10.49, 9.62], [12.791, 12.205, 0.132], [14.051, 4.287, 7.668], [7.568, 0.717, 2.772], [11.043, 13.733, 11.678], [8.754, 4.523, 13.317], [8.167, 12.57, 5.681], [5.994, 2.143, 14.423], [7.96, 9.416, 10.076], [5.143, 13.134, 7.14], [2.39, 1.459, 8.088], [0.077, 8.677, 8.128], [3.979, 1.106, 11.54], [13.446, 12.46, 3.501], [3.442, 5.001, 10.975], [10.89, 0.356, 4.905], [5.554, 14.35, 3.411], [10.387, 8.176, 3.54], [2.855, 3.957, 5.635], [2.338, 13.526, 13.996], [0.334, 13.355, 6.814], [6.789, 9.399, 2.967], [11.252, 2.932, 14.263], [4.663, 13.459, 14.533], [6.511, 9.368, 13.307], [11.667, 6.801, 8.145], [2.607, 3.321, 14.513]], "Te": [[2.117, 1.717, 1.833], [12.538, 1.502, 1.351], [9.064, 4.129, 3.648], [11.088, 13.857, 0.967], [6.627, 4.14, 10.143], [0.308, 3.558, 9.833], [1.275, 12.118, 2.936], [9.989, 2.263, 8.956], [4.948, 6.375, 7.16], [4.289, 9.411, 14.509], [14.031, 5.304, 4.326], [1.624, 9.584, 11.729], [13.338, 0.127, 8.198], [3.225, 12.089, 8.417], [4.658, 7.006, 9.926], [8.202, 8.069, 0.151], [10.251, 9.915, 0.252], [12.26, 1.945, 6.407], [11.362, 6.388, 12.823]]}}, "notes_on_the_results": {"why_null": "Values of tauc_gap_ev that aren't known to be sound are left out. Values of youngs_modulus_gpa, bulk_modulus_gpa and shear_modulus_gpa that aren't known to be sound are left out."}, "run_times": ["melt and quench on a learned NEP in LAMMPS, and an anneal on PET-MAD-S 1.6, of which only 4 hot melts are used here, 6 runs (100 atoms): 859 to 1,311 s each on 4 vCPUs (AMD EPYC, Intel Xeon).", "r²SCAN+rVV10 dynamics in the DFT code, for one of a quench's four stages, 16 runs (100 atoms): 179 to 273 s each on one H100.", "r²SCAN+rVV10 relaxation, 4 runs (100 atoms): 281 to 431 s each on 8 vCPUs (Intel Xeon).", "r²SCAN optical spectrum and HSE06 levels in the DFT code, 4 runs (100 atoms): 358 to 676 s each on 16 vCPUs (Intel Xeon).", "r²SCAN+rVV10 elastic constants in the DFT code, with the ions' moves proposed by the learned potential PET-MAD-S 1.6, 4 runs (100 atoms): 246 to 443 s each on 16 vCPUs (AMD EPYC, Intel Xeon).", "r²SCAN response to a field in the DFT code, 4 runs (100 atoms): 21 to 25 s each on one H100.", "r²SCAN+rVV10 force constants in the DFT code, along moves proposed by the learned potential PET-MAD-S 1.6, 4 runs (100 atoms): 148 to 204 s each on 16 vCPUs (AMD EPYC, Intel Xeon)."]}